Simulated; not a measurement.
{"formula": "MoTeO6", "space_group": "R-3", "property": "point defect", "of": {"defect": "Sb on Te's site"}, "method": {"name": "r²SCAN supercell at one k-point, searched from several starting structures in PBEsol, corrected for its size, and set against HSE06's band edges", "program": "VASP 6.6.1, with our DFT code for the band edges and the permittivity, and pydefect 0.10.1 for the correction", "known_error": "Twenty-four acceptors' levels were 0.26 eV from measured ones on average, and mostly too deep; formation energies were 0.5 eV off for Schottky and Frenkel pairs, nearly all in halides, and a like calculation of neutral oxygen vacancies was 0.8 eV off."}, "notes": ["Charges from +3 to −1 were calculated, in a supercell of 64 atoms whose images lie 10.1 Å apart. There, at one mean-value k-point, away from Γ, VASP relaxed 15 defect structures with PBEsol, and then, with r²SCAN, the best at each charge that the defect held. A relaxation stops, often at its first step in the second functional, once it is predicted to gain under 4 meV more in the first or 8 meV in the second, and that gain is counted. One that runs out of steps may have up to 50 meV left. The size correction (after Kumagai and Oba) uses a static permittivity of 50 to 61 by axis.", "Its structure at a charge of +1 isn't described here, and may differ by bonds that are broken or made. Only the nearest neighbours are listed, so longer bonds may be left out. In such a compound of Mo, HSE06's gap may be too wide as well as too narrow, and the levels' depths err with it. The edges' error also passes into the formation energies of charged states, and of those with a shallow or localised carrier.", "The remaining notes are on the crystal's structure and ground state.", "The gap in r²SCAN is typically 20 to 30% too narrow, by our tests."], "caution": "Some of these results are doubtful; see the notes after them.", "structure": {"cell": {"a": 5.05, "c": 13.12}, "sites": [["Mo", "3a", 0, 0, 0], ["Te", "3b", 0, 0, 0.5], ["O", "18f", -0.0002, 0.3927, 0.2506]], "relaxed_in": "r²SCAN", "starting_structure": "a calculated one from the Alexandria database"}, "values": {"host_band_gap_eV": 2.87, "stable_charges": null, "transition_levels": [{"charges": "+2/+1", "above_valence_band_eV": null, "below_conduction_band_eV": null}, {"charges": "+1/-1", "above_valence_band_eV": null, "below_conduction_band_eV": null}], "formation_energy_with_fermi_level_at_valence_band_top_eV": {"+2": -0.24, "+1": null, "-1": 2.49}, "formation_energy_with_fermi_level_in_mid_gap_eV": 1.06, "growth_for_these_energies": {"chemical_potentials_from_elements_at_0_K_eV": {"Sb": -4.03, "Te": -2.39}, "in_equilibrium_with": ["the phases into which the crystal would decompose, in its place", "solid TeO₃ from the Materials Project", "solid Te₂O₅ from the Materials Project", "solid Sb₂O₃(TeO₃)₂ from the Materials Project"]}, "unpaired_electrons": {"+2": 1, "+1": 0, "-1": 0}}, "ground_state": {"method": "r²SCAN", "program": "our DFT code", "energy_above_hull_meV_per_atom": 56, "magnetic_order": "none"}, "notes_on_the_results": {"notes": ["Aligned by the mean electrostatic potential, HSE06's valence-band top lies 0.76 eV below r²SCAN's, and its conduction-band bottom 0.16 eV above r²SCAN's, whose gap is 1.95 eV with the supercell's settings. These values leave out spin–orbit coupling, which hardly changes the ground state's gap. Unless it is said below, a deep level stays put while those edges move, so its depth changes by that edge's shift.", "At a charge of −1, it has 6 O at 1.96 Å, where Te had 6 O at 1.91 Å. At a charge of +2, with one unpaired electron and 89% of the atoms' spin on two O, it has 6 O at 1.86 to 2.11 Å, where Te had 6 O at 1.91 Å, and lies 0.4 Å off the site, and one O atom has moved 1.0 Å off its site, and two O have formed a bond of 1.39 Å.", "By these energies the crystal can't form from O₂ at 1000 K and 1 bar (−1.10 eV for O), so, of the growths that its competing phases allow, the one that needs the least of that gas is taken, whether or not it is the best. These energies put the crystal 56 meV per atom above its competing phases of other formulas, so it is taken as level with them, which narrows the chemical potentials' range or fixes them.", "The following capture's numbers are only for information, and aren't settled, since one of its two states is never stable. At a charge of 0 the defect can capture an electron from the conduction-band bottom, which frees 2.36 eV. The atoms then move, by 2.7 amu^½ Å in mass-weighted distance, and give 1.15 eV to phonons, so the emission peaks at 1.21 eV. Of that relaxation, 0.30 eV is the correction for the cell's size, mostly for the ions' polarisation beyond it. The motion and its forces are only those within the cell. By the forces that set off that motion, the phonons' mean energy is 53 meV, and so the Huang–Rhys factor is 22. That makes the band 0.58 eV wide at half its height in the cold, and 0.66 eV at 300 K. The two states' parabolas cross 0.32 eV up, which is the classical barrier to capture without light. Any error in HSE06's gap passes into these energies. This capture is at the level (0/−1), 0.51 eV above the valence-band top and 2.36 eV below the conduction-band bottom. That isn't among the levels above, since the state at a charge of 0 misses being stable by 0.40 eV where it comes nearest. In that state the hole traps itself. 73% of its orbital is on one O, with 7% on another O nearby. The first O's bond to Mo, of 1.84 Å, lengthens by 0.29 Å, and its bond to Sb, of 1.96 Å, lengthens by 0.01 Å. The O moves 0.22 Å relative to those neighbours.", "The closed shell at a charge of +1 came out unstable beside a stable open one, from whose structure it wasn't started. So a lower form or spin of it may have been missed, and its energy and levels aren't settled.", "These numbers aren't settled, and are only for information. The charges that came out stable are +2 and −1. With the Fermi level at the valence-band top, the formation energy came out at 1.21 eV at a charge of +1. Counted from the valence-band top, the runs put the level (+2/−1) at 0.91 eV.", "With the Fermi level at the valence-band top, the formation energy is 1.99 eV at a charge of 0. By these runs that charge is never stable.", "With the Fermi level less than 0.12 eV above the valence-band top, or less than 0.38 eV below the conduction-band bottom, its energy is below zero, so it would form until it had pushed the Fermi level back. No growth is in equilibrium with so unstable a crystal. Its own atoms' chemical potentials are on average 0.06 eV higher than those that are used, and one element's may be many times that, which would shift the formation energies, but not the levels."]}, "run_times": {"this_property": ["Our DFT code, r²SCAN single point (8 atoms, 98 k-points): 6 s on 4 vCPUs (Intel Xeon).", "Our DFT code, HSE06 single point with band energies (8 atoms, 98 k-points, bands at 3 k-points): 28 s on 16 vCPUs (Intel Xeon).", "Our DFT code, r²SCAN single point with band energies (8 atoms, 6×6×6 k-mesh, bands at 4 k-points): 7 s on 4 vCPUs (Intel Xeon).", "Our DFT code, r²SCAN DFPT Γ-point phonons, permittivity and Born charges with their ground state (8 atoms, 162 k-points, further k-points of its own for the field's response): 69 s on 16 vCPUs (Intel Xeon).", "pydefect, finite-size charge corrections, 22 runs: 2 to 3 s each on 4 vCPUs, summing to 46 s.", "Its runs, timed or not, include those on the perfect crystal, and any on an element, but not those behind its hull of competing phases."]}}